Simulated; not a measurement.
{"formula": "Sr3Zn2Ga2", "space_group": "C2/m", "property": "optical response and colour of a metal", "method": {"name": "r²SCAN", "program": "dft", "known_error": "In our tests on 21 metals, its reflectance near 633 nm missed the measured one by 4 percentage points in the median, but by 19 to 28 in copper, TiN and AuAl₂, and in an earlier test by 38 in VN."}, "notes": ["The spectrum is that of independent particles, without local fields or spin–orbit coupling. The free electrons' damping isn't calculated, but taken as 0.1 eV. The transitions between bands are smeared by 0.1 eV, and their lifetimes, which would smooth peaks and dips, are left out.", "A reflectance is a flat surface's at normal incidence, and the colour is that of its mirror reflection in daylight. They and ε are means over polarisations. The film is free-standing and has that mean ε, and the sunlight is AM1.5G. The sphere is far smaller than the wavelength, and a value for a range is a mean over photon energy.", "The lowest plasmon is taken as the first energy at which ε₁ rises through zero with an ε₂ under 2, or under 5 if that zero is sharp. The strongest peak of energy loss can lie far higher. Over 8 eV ε₁ often grazes zero, so the plasmon can be many eV wide, and another zero could have counted. Its energy hasn't been tested against measurement."], "structure": {"cell": {"a": 11.753, "b": 4.417, "c": 8.559, "beta": 114.07}, "sites": [["Sr", "2a", 0, 0, 0], ["Sr", "4i", 0.193, 0, 0.6469], ["Zn", "4i", 0.4923, 0, 0.6519], ["Ga", "4i", 0.3034, 0, 0.0702]], "relaxed_in": "r²SCAN", "starting_structure": "a calculated one from the Alexandria database"}, "values": {"unscreened_plasma_energy_of_free_electrons_eV": 3.09, "least_unscreened_plasma_energy_over_polarisations_eV": 2.01, "polarisation_of_plasmon_and_onset": "in the direction in which the crystal conducts best", "lowest_plasmon_eV": 10.65, "interband_onset_eV": null, "reflectance_percent": {"450 nm": 43, "550 nm": 51, "633 nm": 53, "650 nm": 53}, "permittivity_at_633_nm": {"ε1": -3.2, "ε2": 14}, "interband_ε2": {"0.5 eV": 49, "0.75 eV": 28, "1 eV": 20, "1.25 eV": 20, "1.5 eV": 19, "2 eV": 13, "3 eV": 7.4, "5 eV": 4.0}, "plasmonic_quality_−ε1/ε2_at_633_nm": 0.24, "colour_CIELAB": {"L*": 77, "a*": -1, "b*": 8, "C*": 8}, "sunlight_absorbed_by_an_opaque_piece_percent": 45, "daylight_through_a_10_nm_film_percent": 38, "width_of_hyperbolic_range_eV": 0.0, "absorption_of_a_small_sphere_in_water_um2_per_um3": {"400 to 700 nm": 29, "700 to 1350 nm": 7.4}, "mean_interband_ε2_from_800_to_2500_nm": 25}, "ground_state": {"method": "r²SCAN", "program": "dft", "energy_above_hull_meV_per_atom": 40, "magnetic_order": "none"}, "notes_on_the_results": {"notes": ["The free electrons' plasma energy is 3.09 eV (3.5 along b, 3.5 at 42° from c and 2.0 at 17° from a). The plasmon is given for light polarised in the direction in which the crystal conducts best. That polarisation's ε₁ first rises through zero at 1.19 eV, but with an ε₂ of 17 that is too damped to count as a plasmon. The lowest zero that is sharp, or has little loss, is the plasmon at 10.65 eV.", "For light polarised in the direction in which the crystal conducts best, the ε₂ of the transitions between bands is already over 1 at 0.3 eV, the lowest energy that is looked at, so no onset is given. A clear window, in which it stays under 1 just above the plasmon, is looked for only where the plasmon lies under 5 eV.", "At 633 nm, depending on the polarisation, the reflectance runs from 51 to 55%, a contrast of 4 points.", "The absorption of a small sphere of it in water has no strong, clear peak between 0.5 and 5 eV, but rises to 102 μm² per μm³ by 5 eV. The sphere's plasmon needs ε₁ near −3.5 and a small ε₂.", "From 3.10 eV to 4.15 eV, ε₁ is negative for one polarisation and positive for another, and that is the widest of several such stretches. But to count as hyperbolic it has to be larger in size than ε₂ in both, and no such range is 0.05 eV wide. Within that stretch it comes nearest at 3.88 eV, where ε is −2.1 + 6.0i along b and 0.98 + 5.7i at 26° from a."]}, "run_times": {"this_property": ["r²SCAN single point with independent-particle optics (7 atoms, 288 k-points, 113 bands, k·p interpolation between the k-points): 2.1 min on 4 vCPUs (AMD EPYC)."]}}